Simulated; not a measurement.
{"formula": "Ti2SbN", "space_group": "P6_3/mmc", "property": "electric field gradients and quadrupole couplings", "method": {"name": "r²SCAN", "program": "dft", "known_error": "In our tests on 74 crystals, 83 quadrupole couplings of various elements lay typically 10% from the measured ones, and within 25% four times in five, though small ones can be far off."}, "notes": ["The gradients are for atoms at rest. Vzz is the tensor's principal value of largest size. A coupling is the size of eQVzz/h, for the isotope's tabulated quadrupole moment Q (Stone, IAEA, INDC(NDS)-0833, 2021).", "Spin–orbit coupling is left out, which can move the gradients at and beside Sb. In our tests it moved some heavy elements' by next to nothing, and Bi's in Bi₂Se₃ by over half."], "caution": "Some of these results are doubtful; see the notes after them.", "structure": {"cell": {"a": 3.255, "c": 12.647}, "sites": [["Ti", "4f", "1/3", "2/3", 0.5791], ["Sb", "2c", "1/3", "2/3", 0.25], ["N", "2a", 0, 0, 0]], "relaxed_in": "r²SCAN", "starting_structure": "a calculated one from the Open Quantum Materials Database"}, "values": {"sites": {"Ti": {"Vzz_1e21_V_per_m2": 1.48, "asymmetry": 0.0, "isotope": "49Ti", "quadrupole_coupling_size_MHz": 8.86, "highest_NQR_line_MHz": 1.9}, "Sb": {"Vzz_1e21_V_per_m2": -21.8, "asymmetry": 0.0, "Vzz_axis": "along c", "isotope": "121Sb", "quadrupole_coupling_size_MHz": 286, "highest_NQR_line_MHz": 85.8}, "N": {"Vzz_1e21_V_per_m2": -0.49, "asymmetry": 0.0, "isotope": "14N", "quadrupole_coupling_size_MHz": 0.244, "highest_NQR_line_MHz": 0.183}}}, "ground_state": {"method": "r²SCAN", "program": "dft", "energy_above_hull_meV_per_atom": 103, "magnetic_order": "none"}, "notes_on_the_results": {"notes": ["By Löwdin's projections, Sb's p orbital along the axis of Vzz holds 1.39 electrons, and the two across it 1.13 each on average. These counts move charge from anions to cations, so they compare only between sites with like neighbours, and to about 0.03 electron. In our tests such counts followed large changes of a gradient, but not always those of about 10%.", "At Ti and N, a coarser mesh of k-points may change the gradient by up to a quarter, or by 0.04 × 10²¹ V/m² where it is small."]}, "run_times": {"this_property": ["r²SCAN single point with electric field gradients (8 atoms, 4,375 k-points): 8 s on 16 vCPUs (Intel Xeon).", "r²SCAN single point with electric field gradients (8 atoms, 1,815 k-points): 27 s on 4 vCPUs (Intel Xeon).", "r²SCAN single point (8 atoms, 900 k-points): 25 s on 4 vCPUs (Intel Xeon).", "Together these used 5.6 vCPU-minutes."]}}